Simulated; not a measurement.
{"material": "amorphous SiO₂/largely crystalline HfO₂ with an oxide layer of 75% Po and 25% In", "family": "dipole layers between amorphous silica and largely crystalline hafnia", "design": {"dopant": "Po", "codopant": "In", "share": 25}, "added_cations_1e14_per_cm2": {"In": 1.81, "Po": 5.44}, "method": "Learned potentials made this structure. NEP89 quenched the two films, and PET-MAD relaxed them, and then, with every mass set to 25 u, melted the middle of the stack at 5000 K, held it at 3200 K for 4.5 ps, cooled it to 1400 K in 9 ps and then to 100 K, and relaxed it. r²SCAN at 500 eV (PAW, Γ point, dipole correction) then relaxed it for up to 12 steps, towards 0.12 eV/Å. Atoms tagged 0 stayed where the potentials put them, and those tagged 2 moved as one body. The undoped stacks' and crystalline oxides' values were calculated beforehand in the DFT code, with the same PAW files. A threshold shift is the vacuum step of a blank, which is the same stack with a layer of HfO₂, less this stack's.", "check_against_measurements": "This method missed its check: for six elements, differences between mean shifts were 0.32 V off, where 0.25 was allowed and predicting no change gives 0.44. That supports a large change's direction, and not its size. The other quantities are unchecked. No measured shift was compared for In. No measured shift was compared for Po.", "limits": "There is no silicon channel, gate metal or fixed charge, and the layer was put at the interface by hand. The potentials have no explicit long-range electrostatics. PET-MAD's energies favour large dipoles more than r²SCAN's do, so it probably exaggerates differences between layers. The slab's free faces can set its gap. The melt's height is fixed by an assumed volume for each oxide, which the added thickness mostly repeats.", "note": "This is one small glass. Its step scatters from glass to glass by 0.6 to 1.2 V, depending on the layer, so only the mean of many is a prediction. A state's shares are as the DFT code divides it among the atoms, and another division would give other shares.", "zero_of_the_shifts": "The blank only adds HfO₂ to HfO₂, which should shift nothing, yet its vacuum step lies 0.26 ± 0.05 V from that of the stack with no layer, for an unknown cause. So the zero of these shifts is unsure by about that much, and those from the blank were mostly more negative than the measured ones.", "threshold_shift_of_all_cells_V": {"mean": -0.716, "standard_error": 0.068, "cells": 125, "mean_from_the_stack_with_no_layer": -0.455}, "r2SCAN": {"vacuum_step_hafnia_less_silica_eV": -1.695, "slab_gap_eV": 1.598, "highest_filled_state_shares": {"Si": 0.02, "O": 0.4, "Hf": 0.06, "In": 0.0, "Po": 0.52}, "lowest_empty_state_shares": {"Si": 0.01, "O": 0.48, "Hf": 0.04, "In": 0.01, "Po": 0.46}, "threshold_shift_V": -0.138, "largest_force_left_eV_per_angstrom": 1.772, "dopants": {"In": {"effective_coordination_number": 5.12, "oxygen_bond_angstrom": 2.137, "share_of_its_oxygens_on_Si": 0.27, "share_of_its_oxygens_on_Hf": 0.45}, "Po": {"effective_coordination_number": 4.14, "oxygen_bond_angstrom": 2.148, "share_of_its_oxygens_on_Si": 0.32, "share_of_its_oxygens_on_Hf": 0.5}}, "Si_O_Si_bridges": 39, "oxygens_on_one_Si": 18, "O_O_bonds": 1}, "structure_from_the_learned_potentials": {"cell_angstrom": [10.5, 10.5, 30.0], "elements": "Si O O O O Si O Si O O O O O O O O Si O O O O Si Si O Si Si Si Si O O O O O O O O O Si O O O Si Si O O O Si O Si Si Si Si O O Si O O O O O O O Si Si O O Si Si O Si O O Hf O O O Hf O O Hf O Hf Hf Hf O O O Hf Hf Hf O O O O O O O O O O O Hf O Hf Hf O O O Hf Hf O Hf O Hf O O O O O Hf Hf O O O O O Hf O O O O Hf Hf O Hf O O O O O O O Hf Hf In O In O O O O O Po O O Po Po O O O O O O Po Po O Po", "tags": "11111001100110100000000001110111011111111100100110011011011010110000000121211111112121121212121212212222112111111121222221222111221221112222122211111111111111111111111", "positions_angstrom": [[1.309, 9.43, 11.493], [7.762, 2.573, 13.733], [4.077, 7.251, 14.851], [2.553, 6.375, 12.501], [4.149, 10.434, 10.768], [8.188, 0.898, 7.101], [1.486, 5.811, 5.452], [4.165, 9.59, 12.166], [1.024, 7.93, 10.971], [5.612, 6.841, 7.449], [10.018, 4.666, 8.712], [8.315, 3.42, 10.47], [8.318, 9.845, 13.484], [2.063, 1.444, 8.072], [8.677, 9.016, 10.758], [3.98, 1.221, 6.124], [5.26, 0.381, 6.694], [0.76, 6.857, 7.768], [5.217, 0.581, 8.295], [10.128, 4.132, 6.205], [8.543, 2.496, 7.428], [6.962, 6.324, 8.247], [1.515, 7.2, 6.362], [6.756, 0.891, 6.289], [4.861, 9.972, 9.403], [1.436, 6.407, 11.311], [9.384, 2.203, 10.774], [2.756, 4.741, 16.382], [9.312, 0.175, 6.127], [6.229, 4.545, 14.719], [8.101, 5.71, 11.995], [10.389, 1.597, 15.227], [3.102, 7.544, 6.575], [0.167, 5.545, 11.818], [5.147, 2.287, 13.779], [4.916, 10.232, 13.367], [6.27, 9.413, 9.971], [0.882, 0.449, 15.826], [1.598, 10.408, 10.253], [10.299, 1.681, 9.533], [6.718, 5.472, 9.705], [6.37, 3.361, 13.553], [1.259, 4.335, 6.166], [4.125, 8.691, 8.71], [1.81, 5.679, 9.934], [7.865, 5.227, 7.382], [2.407, 1.551, 6.442], [2.294, 0.556, 14.953], [9.489, 5.846, 12.856], [0.943, 5.465, 8.589], [9.067, 4.085, 7.461], [7.744, 9.154, 9.421], [2.997, 9.306, 17.035], [0.387, 9.993, 7.991], [8.954, 10.034, 12.003], [2.841, 6.242, 17.085], [1.448, 0.438, 5.746], [5.607, 1.64, 15.032], [6.241, 4.03, 12.051], [7.754, 7.709, 8.68], [10.35, 2.647, 12.002], [8.077, 10.421, 8.446], [7.356, 4.644, 10.965], [5.74, 4.494, 16.32], [0.643, 8.482, 5.809], [5.111, 9.277, 6.37], [0.287, 9.986, 6.368], [4.492, 8.036, 7.253], [2.027, 2.975, 5.708], [0.948, 0.635, 8.993], [1.867, 4.512, 7.669], [5.202, 9.576, 16.104], [8.4, 9.768, 23.009], [5.822, 6.072, 19.991], [4.519, 9.761, 24.495], [6.012, 8.137, 18.348], [9.865, 1.162, 20.436], [0.26, 6.707, 15.943], [0.687, 6.179, 20.787], [4.91, 8.04, 20.429], [6.107, 1.049, 18.556], [7.296, 6.374, 18.556], [0.565, 1.007, 24.106], [7.362, 2.753, 18.931], [7.284, 1.019, 22.726], [8.57, 6.29, 20.856], [4.19, 3.982, 16.307], [5.816, 1.014, 24.12], [4.453, 7.795, 16.983], [3.157, 6.252, 23.015], [0.292, 9.433, 15.544], [1.71, 9.754, 24.534], [3.068, 4.52, 19.092], [4.519, 6.256, 24.497], [8.378, 4.572, 18.841], [1.711, 6.252, 24.534], [1.288, 0.715, 17.394], [6.964, 6.268, 24.548], [1.714, 2.753, 24.533], [0.428, 2.971, 19.946], [4.569, 4.512, 22.532], [0.567, 8.005, 24.111], [4.565, 1.009, 22.534], [0.566, 4.505, 24.109], [9.842, 4.636, 20.388], [8.55, 2.846, 20.855], [4.522, 2.764, 24.489], [0.977, 8.199, 19.208], [9.684, 2.743, 13.817], [9.857, 7.88, 20.419], [0.05, 10.02, 12.303], [2.246, 9.759, 18.957], [0.258, 5.488, 18.552], [2.081, 6.354, 19.283], [9.812, 1.019, 22.522], [3.439, 2.669, 20.923], [9.816, 8.013, 22.527], [4.569, 8.004, 22.537], [9.769, 9.768, 24.48], [5.816, 4.514, 24.122], [8.402, 6.268, 23.015], [8.756, 1.296, 18.705], [7.287, 8.016, 22.729], [6.965, 2.766, 24.542], [6.962, 9.766, 24.539], [1.06, 0.38, 20.029], [4.495, 4.472, 20.482], [3.418, 6.316, 20.923], [2.038, 1.004, 22.718], [9.77, 6.262, 24.488], [3.448, 9.7, 20.754], [8.4, 2.769, 23.011], [3.155, 9.755, 23.016], [9.0, 9.76, 20.804], [4.795, 1.009, 20.361], [2.23, 5.076, 14.848], [9.814, 4.516, 22.526], [2.042, 8.003, 22.725], [7.287, 4.521, 22.731], [2.038, 4.504, 22.72], [3.559, 7.855, 18.914], [9.772, 2.764, 24.482], [5.818, 8.012, 24.124], [3.155, 2.756, 23.011], [2.05, 2.588, 18.785], [5.84, 2.942, 20.204], [6.551, 10.16, 14.556], [2.571, 9.365, 12.506], [4.81, 8.081, 11.912], [7.871, 9.884, 16.36], [6.774, 7.873, 14.4], [1.663, 3.7, 16.957], [7.456, 9.918, 18.452], [5.721, 5.991, 17.001], [8.299, 6.242, 16.691], [1.958, 7.064, 14.428], [9.937, 5.002, 16.754], [9.802, 7.314, 13.465], [5.967, 9.754, 20.476], [8.501, 0.981, 11.395], [3.488, 1.039, 18.806], [6.647, 3.525, 17.204], [9.58, 4.722, 14.056], [9.093, 8.233, 15.334], [3.865, 0.659, 16.301], [8.626, 7.83, 18.81], [5.492, 6.8, 13.334]]}, "structure_after_r2SCAN": {"cell_angstrom": [10.5, 10.5, 30.0], "elements": "Si O O O O Si O Si O O O O O O O O Si O O O O Si Si O Si Si Si Si O O O O O O O O O Si O O O Si Si O O O Si O Si Si Si Si O O Si O O O O O O O Si Si O O Si Si O Si O O Hf O O O Hf O O Hf O Hf Hf Hf O O O Hf Hf Hf O O O O O O O O O O O Hf O Hf Hf O O O Hf Hf O Hf O Hf O O O O O Hf Hf O O O O O Hf O O O O Hf Hf O Hf O O O O O O O Hf Hf In O In O O O O O Po O O Po Po O O O O O O Po Po O Po", "tags": "11111001100110100000000001110111011111111100100110011011011010110000000121211111112121121212121212212222112111111121222221222111221221112222122211111111111111111111111", "positions_angstrom": [[1.29, 9.494, 11.572], [7.503, 2.751, 13.674], [3.864, 7.446, 14.695], [3.013, 6.306, 12.256], [4.045, 10.574, 10.619], [8.188, 0.898, 7.101], [1.486, 5.811, 5.452], [4.073, 9.924, 12.11], [1.227, 7.983, 11.073], [5.612, 6.841, 7.449], [10.018, 4.666, 8.712], [8.112, 3.319, 10.262], [8.144, 10.025, 13.42], [2.063, 1.444, 8.072], [8.657, 9.045, 10.743], [3.98, 1.221, 6.124], [5.26, 0.381, 6.694], [0.76, 6.857, 7.768], [5.217, 0.581, 8.295], [10.128, 4.132, 6.205], [8.543, 2.496, 7.428], [6.962, 6.324, 8.247], [1.515, 7.2, 6.362], [6.756, 0.891, 6.289], [4.861, 9.972, 9.403], [1.676, 6.447, 11.398], [9.304, 2.247, 10.656], [2.382, 5.05, 16.301], [9.312, 0.175, 6.127], [6.022, 4.839, 14.622], [8.327, 5.527, 11.712], [10.05, 1.846, 15.187], [3.102, 7.544, 6.575], [0.382, 5.789, 12.123], [4.828, 2.695, 13.814], [4.89, 10.832, 13.089], [6.261, 9.426, 9.984], [0.501, 0.642, 15.767], [1.51, 10.444, 10.293], [10.275, 1.694, 9.474], [6.648, 5.495, 9.654], [6.156, 3.616, 13.503], [1.259, 4.335, 6.166], [4.125, 8.691, 8.71], [1.724, 5.686, 9.971], [7.865, 5.227, 7.382], [2.407, 1.551, 6.442], [1.965, 0.878, 14.99], [9.477, 5.937, 12.788], [0.943, 5.465, 8.589], [9.067, 4.085, 7.461], [7.726, 9.156, 9.411], [2.737, 9.812, 17.103], [0.387, 9.993, 7.991], [8.896, 10.083, 11.973], [2.551, 6.431, 17.206], [1.448, 0.438, 5.746], [5.351, 2.005, 15.0], [6.149, 4.214, 11.976], [7.754, 7.709, 8.68], [10.173, 2.856, 11.882], [8.077, 10.421, 8.446], [7.312, 4.617, 10.854], [5.379, 4.829, 16.156], [0.643, 8.482, 5.809], [5.111, 9.277, 6.37], [0.287, 9.986, 6.368], [4.492, 8.036, 7.253], [2.027, 2.975, 5.708], [0.948, 0.635, 8.993], [1.867, 4.512, 7.669], [4.733, 9.902, 15.844], [7.952, 10.135, 22.899], [5.356, 6.416, 19.82], [4.071, 10.128, 24.385], [5.521, 8.493, 18.181], [9.381, 1.518, 20.316], [-0.197, 7.126, 15.884], [0.204, 6.55, 20.675], [4.446, 8.395, 20.273], [5.636, 1.372, 18.425], [6.825, 6.69, 18.334], [0.118, 1.373, 23.996], [6.913, 3.077, 18.822], [6.837, 1.386, 22.616], [8.11, 6.665, 20.786], [3.833, 4.327, 16.105], [5.369, 1.381, 24.009], [3.916, 8.117, 16.765], [2.709, 6.619, 22.905], [-0.078, 9.68, 15.335], [1.262, 10.121, 24.423], [2.547, 4.832, 19.148], [4.072, 6.622, 24.387], [7.872, 4.925, 18.812], [1.264, 6.618, 24.424], [0.723, 0.873, 17.366], [6.517, 6.634, 24.437], [1.267, 3.12, 24.423], [-0.073, 3.341, 19.872], [4.122, 4.878, 22.422], [0.12, 8.372, 24.0], [4.118, 1.376, 22.424], [0.119, 4.871, 23.999], [9.367, 5.014, 20.265], [8.073, 3.177, 20.762], [4.075, 3.13, 24.378], [0.491, 8.567, 19.112], [9.434, 2.879, 13.683], [9.364, 8.237, 20.29], [-0.033, 10.008, 12.338], [1.744, 10.131, 18.862], [-0.181, 5.809, 18.42], [1.636, 6.705, 19.182], [9.364, 1.385, 22.412], [2.998, 3.004, 20.835], [9.369, 8.38, 22.416], [4.122, 8.371, 22.427], [9.322, 10.135, 24.37], [5.368, 4.881, 24.011], [7.955, 6.634, 22.905], [8.294, 1.628, 18.598], [6.84, 8.383, 22.619], [6.518, 3.132, 24.431], [6.514, 10.132, 24.428], [0.631, 0.834, 19.96], [4.072, 4.835, 20.388], [2.982, 6.691, 20.828], [1.591, 1.371, 22.608], [9.323, 6.629, 24.378], [2.985, 10.088, 20.651], [7.953, 3.135, 22.9], [2.708, 10.122, 22.906], [8.516, 10.112, 20.679], [4.345, 1.35, 20.234], [1.737, 5.592, 14.922], [9.366, 4.883, 22.416], [1.595, 8.37, 22.615], [6.839, 4.888, 22.621], [1.591, 4.87, 22.61], [3.057, 8.22, 18.827], [9.325, 3.131, 24.372], [5.37, 8.378, 24.014], [2.707, 3.123, 22.901], [1.589, 2.943, 18.788], [5.383, 3.289, 20.087], [6.269, 10.453, 14.47], [2.529, 9.698, 12.589], [4.746, 8.444, 11.942], [7.456, 10.191, 16.261], [6.492, 8.199, 14.306], [1.367, 3.927, 16.894], [6.985, 10.223, 18.309], [5.335, 6.332, 16.828], [7.912, 6.385, 16.558], [1.602, 7.667, 14.702], [9.63, 5.326, 16.578], [9.14, 7.423, 13.313], [5.496, 10.081, 20.339], [8.479, 1.028, 11.354], [3.032, 1.446, 18.682], [6.227, 3.873, 17.117], [9.43, 4.834, 14.022], [8.572, 8.455, 15.049], [3.572, 1.066, 16.26], [8.146, 8.157, 18.664], [5.113, 7.005, 13.15]]}, "run_times": ["melt and quench of 2 cells with the learned potential PET-MAD, 64 runs (167 atoms): 2,156 to 4,934 s each on 4 vCPUs (AMD EPYC, Intel Xeon).", "r²SCAN relaxation, 125 runs (167 atoms): 555 to 2,486 s each on 16 vCPUs (AMD EPYC, Intel Xeon).", "HSE06 single point, 4 runs (167 atoms): 668 to 1,699 s each on 16 vCPUs (AMD EPYC, Intel Xeon)."]}